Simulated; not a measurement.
{"formula": "Cu2MgGeTe4", "space_group": "I-42m", "property": "point defect", "of": {"defect": "Cr on Mg's site"}, "method": {"name": "DD-RSH-CAM supercell at one k-point, with the atoms held where r²SCAN+rVV10 left them after a search in PBEsol, and corrected for its size", "program": "Our DFT code for the hybrid's energies, with VASP 6.6.1 for the search and the defect's orbitals, our DFT code for the band gap and the permittivities, and pydefect 0.10.1 for the correction", "known_error": "Only four levels of V to Ni in semiconductors were checked, which were 0.5 eV from measured ones on average and up to 1.2. Those checks against measurement, and any on this hybrid's levels in the notes, took its energies from VASP, and weren't repeated with our DFT code's, which are used here."}, "notes": ["Those differ slightly, which adds to the error of any difference between the runs, and can by itself fail a check.", "Where Cr has a partly filled d or f shell, its levels are less sure, since its structures and spins come from semilocal functionals, and a hybrid too can misplace such a shell.", "Only the nearest neighbours are listed, so longer bonds may be left out.", "The remaining notes are on the crystal's structure and ground state.", "The ground state's two gaps alone don't show whether spin–orbit coupling has inverted the bands.", "r²SCAN+rVV10 puts Cu's and Ag's filled d levels too high, so such a compound's gap is typically 0.6 to 1.1 eV too narrow, and can close.", "With spin–orbit coupling a gap in r²SCAN+rVV10 is usually too narrow, unless the bands are inverted, so it needn't be nearer the real one than the gap without."], "caution": "Some of these results are doubtful; see the notes after them.", "structure": {"cell": {"a": 6.142, "c": 11.887}, "sites": [["Cu", "4d", 0, 0.5, 0.25], ["Mg", "2a", 0, 0, 0], ["Ge", "2b", 0, 0, 0.5], ["Te", "8i", 0.2379, 0.2379, 0.3636]], "relaxed_in": "r²SCAN+rVV10", "starting_structure": "a calculated one from the Alexandria database"}, "values": {"host_band_gap_eV": 1.1, "stable_charges": [0, -1], "transition_levels": [{"charges": "0/-1", "above_valence_band_eV": 1.0, "below_conduction_band_eV": 0.1}]}, "ground_state": {"method": "r²SCAN+rVV10", "program": "our DFT code", "energy_above_hull_meV_per_atom": 31, "magnetic_order": "none"}, "notes_on_the_results": {"notes": ["Charges from +4 to −4 were calculated, in a supercell of 48 atoms whose images lie 11.4 Å apart. There, at one mean-value k-point, away from Γ, VASP relaxed 49 defect structures with PBEsol, and then, with r²SCAN+rVV10, the best at each charge that the defect held. A relaxation stops, often at its first step in the second functional, once it is predicted to gain under 4 meV more in the first or 8 meV in the second, and that gain is counted. One that runs out of steps may have up to 50 meV left. The size correction (after Kumagai and Oba) uses a static permittivity of 11.1 to 12.3 by axis, from our DFT code's perturbation theory with r²SCAN. That functional gives this crystal a direct gap of only 0.43 eV, so the permittivity is a rough one, from a coarse k-mesh that avoids the points of high symmetry.", "VASP then ran DD-RSH-CAM on six of the defect's structures and on the perfect cell, with the atoms held. Those are the states that were stable in r²SCAN or might become so, with any other spin that lay lowest in PBEsol but that neither of the two could hold, and the hybrid hasn't tested any other charge. The valence-band top is the perfect cell's highest level, moved by r²SCAN's step from its k-point to the true top, and the gap of 1.1 eV is DD-RSH-CAM's by our DFT code. These values leave out spin–orbit coupling, which narrows the ground state's gap by 0.15 eV. DD-RSH-CAM's share of exact exchange falls from 100% at short range to 8% at long range, which is the inverse of the crystal's electronic permittivity, and is half way between at 0.4 Å. In our tests DD-RSH-CAM gives Cu₂O its measured gap, but makes those of CuCl, CuBr and CuI 0.5 to 0.8 eV too wide. Our DFT code then ran each of VASP's DD-RSH-CAM supercells again, with its own PAW files, starting from VASP's spins, and sought no other spin. The hybrid's energies and forces, the potentials for its size corrections and the perfect cell's levels are all our DFT code's. VASP's runs give only the shapes and heights of the defect's orbitals, which decide whether a state counts, and the atoms' shares of the spin.", "As the Fermi level rises through the gap, the defect's charge goes from 0 to −1. (0/−1) lies 1.00 eV above the valence-band top and 0.10 eV below the conduction-band bottom. No positive state was found to be stable in the gap.", "Counting from the valence-band top, the study from r²SCAN+rVV10's energies, in HSE06's gap of 0.9 eV, has (+1/0) at 0.33 eV; (0/−1) at 0.71 eV. That puts (+1/0) 0.55 eV and (0/−1) 0.17 eV below HSE06's conduction-band bottom. Not all of that study's levels are settled.", "At a charge of 0, with four unpaired electrons and 94% of the atoms' spin on one Cr, it has 4 Te at 2.72 Å, where Mg had 4 Te at 2.79 Å. At a charge of −1, with five unpaired electrons and 90% of the atoms' spin on one Cr, it has 4 Te at 2.72 Å, where Mg had 4 Te at 2.79 Å.", "In DD-RSH-CAM some of the charge is in a band at a charge of +2, +1 and −2, so those are left out.", "These further numbers aren't settled. A state at a charge of +1 isn't counted, since some of the charge is in a band. If it is counted, then by DD-RSH-CAM's own states, at +2, +1, 0, −1 and −2, (+1/0) lies 0.10 eV above the valence-band top. The energy of so spread a hole depends on the cell. At its one k-point, the perfect crystal's highest filled level lies 0.14 eV below the valence-band top, and the hole gains up to 0.14 eV by exchange with itself.", "The level (0/−1) lies so near the conduction-band bottom that the charge −1 may not be stable."]}, "run_times": {"this_property": ["Our DFT code, r²SCAN DFPT permittivity and Born charges with their ground state (8 atoms, 200 k-points, further k-points of its own for the field's response): 4.5 min on 4 vCPUs (Intel Xeon).", "Our DFT code, RPA@r²SCAN dielectric matrix at one q-point with its ground state (8 atoms, 4 k-points, 935 empty bands, 150 eV screening cutoff): 22 s on 16 vCPUs (AMD EPYC).", "Our DFT code, DD-RSH-CAM single point (8 atoms, 75 k-points): 44 s on 16 vCPUs (AMD EPYC).", "Our DFT code, DD-RSH-CAM's screened stand-in single point with band energies (8 atoms, 75 k-points, bands at 2 k-points): 88 s on 16 vCPUs (AMD EPYC).", "Our DFT code, r²SCAN single point, 2 runs (8 atoms): 12 s (75 k-points) and 17 s (200 k-points) on 4 vCPUs (Intel Xeon 6975P-C).", "Our DFT code, r²SCAN single point with band energies, 3 runs (8 atoms): from 18 s (75 k-points, bands at 4 k-points) to 72 s (5×5×5 k-mesh, bands at 70 k-points) on 4 vCPUs, summing to 1.9 min.", "Our DFT code, HSE06 single point with band energies (8 atoms, 75 k-points, bands at 2 k-points): 58 s on 16 vCPUs (AMD EPYC).", "Our DFT code, HSE06 single point (8 atoms, 75 k-points): 30 s on 16 vCPUs (AMD EPYC).", "Our DFT code, r²SCAN DFPT permittivity and Born charges with their ground state (8 atoms, 32 k-points): 7.1 min on 4 vCPUs (Intel Xeon 6975P-C).", "Our DFT code, r²SCAN DFPT Γ-point phonons with their ground state (8 atoms, 32 k-points): 16 min on 4 vCPUs (AMD EPYC 9R45).", "pydefect, finite-size charge corrections, 61 runs: 2 to 4 s each on 4 vCPUs (AMD EPYC), summing to 2.2 min.", "Our DFT code, DD-RSH-CAM single point of a supercell, 7 runs (48 atoms, 1 k-point): from 3.1 min to 54 min (spin-polarised) on 4 vCPUs (Intel Xeon), summing to 2.6 h.", "Its runs, timed or not, include those on the perfect crystal, and the semilocal search for the defect's structures."]}}